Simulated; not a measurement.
{"material": "amorphous SiO₂/largely crystalline HfO₂ with an oxide layer of 75% Gd and 25% Be", "family": "dipole layers between amorphous silica and largely crystalline hafnia", "design": {"dopant": "Be", "codopant": "Gd", "share": 75}, "added_cations_1e14_per_cm2": {"Be": 1.81, "Gd": 5.44}, "method": "Learned potentials made this structure. NEP89 quenched the two films, and PET-MAD relaxed them, and then, with every mass set to 25 u, melted the middle of the stack at 5000 K, held it at 3200 K for 4.5 ps, cooled it to 1400 K in 9 ps and then to 100 K, and relaxed it. r²SCAN in VASP at 420 eV (PAW, Γ point, dipole correction) then relaxed it for up to 12 steps, towards 0.12 eV/Å. Atoms tagged 0 stayed where the potentials put them, and those tagged 2 moved as one body. A threshold shift is the vacuum step of a blank, which is the same stack with a layer of HfO₂, less this stack's. The learned potential is poor for open 4f shells, so it melted Y in place of Gd, and only the DFT relaxation tells the two apart. There Gd is trivalent, with its 4f electrons held in the core, so their levels are left out of the gap. Our DFT code has no PAW file of Eu, Gd or Yb with 4f in the core, so VASP calculated these cells. The undoped ones are our DFT code's.", "check_against_measurements": "This method missed its check: for six elements, differences between mean shifts were 0.32 V off, where 0.25 was allowed and predicting no change gives 0.44. That supports a large change's direction, and not its size. The other quantities are unchecked. No measured shift was compared for Be. Measured with Gd alone, in other stacks: about −0.35 V from a cap of unknown dose, though +0.11 V without the gate's silicon overlayer (Caraveo-Frescas et al., Applied Physics Letters, 2012).", "limits": "There is no silicon channel, gate metal or fixed charge, and the layer was put at the interface by hand. The potentials have no explicit long-range electrostatics. PET-MAD's energies favour large dipoles more than r²SCAN's do, so it probably exaggerates differences between layers. The slab's free faces can set its gap. The melt's height is fixed by an assumed volume for each oxide, which the added thickness mostly repeats.", "note": "This is one small glass. Its step scatters from glass to glass by 0.6 to 1.2 V, depending on the layer, so only the mean of many is a prediction. A state's shares are of its weight inside VASP's PAW spheres, and another division would give other shares.", "zero_of_the_shifts": "The blank only adds HfO₂ to HfO₂, which should shift nothing, yet its vacuum step lies 0.26 ± 0.05 V from that of the stack with no layer, for an unknown cause. So the zero of these shifts is unsure by about that much, and those from the blank were mostly more negative than the measured ones.", "threshold_shift_of_all_cells_V": {"mean": -0.339, "standard_error": 0.062, "cells": 125, "mean_from_the_stack_with_no_layer": -0.072}, "r2SCAN": {"vacuum_step_hafnia_less_silica_eV": -0.676, "slab_gap_eV": 3.735, "highest_filled_state_shares": {"Si": 0.0, "O": 0.92, "Hf": 0.0, "Gd": 0.08, "Be": 0.0}, "lowest_empty_state_shares": {"Si": 0.0, "O": 0.14, "Hf": 0.85, "Gd": 0.0, "Be": 0.0}, "threshold_shift_V": -0.852, "largest_force_left_eV_per_angstrom": 0.167, "dopants": {"Be": {"effective_coordination_number": 3.43, "oxygen_bond_angstrom": 1.599, "share_of_its_oxygens_on_Si": 0.0, "share_of_its_oxygens_on_Hf": 1.0}, "Gd": {"effective_coordination_number": 5.51, "oxygen_bond_angstrom": 2.333, "share_of_its_oxygens_on_Si": 0.52, "share_of_its_oxygens_on_Hf": 0.63}}, "Si_O_Si_bridges": 42, "oxygens_on_one_Si": 12, "O_O_bonds": 0}, "structure_from_the_learned_potentials": {"cell_angstrom": [10.5, 10.5, 29.0], "elements": "Si O O O O O O O O O Si O Si O O Si Si Si O O O O Si O O O O O Si O O Si O O O Si Si O O O O O O O O Si O Si O O Si Si Si O Si Si Si Si O O Si O O Si O O O Si O O Si O O O Hf Hf Hf O O Hf Hf O O O O Hf O O O Hf O O Hf O O O Hf O O Hf Hf Hf O Hf O O O O Hf O Hf O O O Hf Hf O O O O Hf O Hf O Hf O O O O Hf O O O O O O O Hf O O O O Hf Hf O Gd O Gd O O O Gd Gd O O Gd Be O O Be O O Gd", "tags": "1011111110001011000010010010010011111100010010001011111110001100110001112112111111112222111212121212212112212222211121222121221212221121112112221111111111111111111", "positions_angstrom": [[6.943, 4.54, 11.834], [1.604, 3.578, 8.778], [8.982, 1.682, 9.726], [0.1, 3.114, 11.044], [8.194, 5.578, 12.038], [8.1, 9.8, 10.107], [9.927, 1.666, 16.241], [5.901, 4.898, 10.636], [5.591, 9.235, 10.633], [5.848, 6.997, 9.141], [1.526, 3.075, 7.245], [8.261, 9.441, 5.514], [9.139, 0.233, 16.268], [1.726, 1.472, 7.18], [10.067, 7.268, 12.077], [0.699, 8.513, 12.157], [8.939, 3.014, 6.16], [4.393, 4.19, 7.187], [9.164, 0.213, 7.637], [5.529, 4.785, 6.129], [4.353, 1.002, 10.662], [5.599, 0.946, 6.343], [9.341, 0.075, 6.02], [0.452, 9.34, 13.512], [7.541, 5.536, 7.698], [2.897, 3.779, 6.582], [6.843, 0.003, 12.594], [0.413, 10.182, 5.758], [8.28, 0.438, 8.958], [2.163, 7.827, 12.36], [4.138, 5.215, 8.42], [7.196, 8.347, 6.146], [1.842, 5.267, 12.264], [7.548, 8.152, 12.036], [1.367, 1.051, 9.799], [9.181, 2.257, 11.224], [1.532, 9.918, 9.617], [4.781, 2.132, 12.983], [1.435, 9.415, 7.998], [3.192, 10.084, 6.11], [8.231, 4.339, 5.457], [9.358, 1.183, 12.382], [5.116, 2.912, 7.883], [6.744, 0.899, 8.672], [8.462, 6.893, 9.847], [7.1, 5.345, 6.139], [7.702, 2.66, 7.184], [7.386, 6.855, 8.642], [2.955, 9.397, 10.178], [7.171, 6.848, 5.459], [1.445, 2.671, 10.154], [4.856, 5.844, 9.734], [3.626, 1.797, 11.886], [7.73, 3.103, 11.59], [4.399, 10.067, 9.944], [8.593, 7.028, 11.448], [7.024, 9.566, 11.31], [1.708, 10.411, 6.741], [7.702, 8.119, 7.676], [9.097, 1.572, 5.368], [5.267, 5.713, 14.113], [4.233, 6.375, 13.051], [4.488, 10.1, 8.338], [6.295, 1.896, 7.481], [0.511, 9.222, 10.68], [5.654, 2.006, 15.558], [5.653, 8.899, 6.164], [4.717, 10.113, 6.729], [10.487, 3.394, 6.671], [2.756, 2.919, 11.071], [2.93, 6.394, 12.07], [3.648, 6.419, 10.6], [4.69, 5.94, 23.631], [1.054, 5.948, 19.824], [4.962, 2.408, 17.458], [6.129, 9.443, 22.105], [2.495, 4.396, 15.898], [3.661, 5.944, 19.621], [2.104, 0.149, 15.404], [5.016, 9.43, 18.297], [2.54, 7.667, 19.377], [3.62, 0.336, 17.674], [6.455, 2.393, 20.071], [6.724, 5.917, 19.8], [2.249, 5.942, 23.58], [0.879, 2.442, 22.099], [9.941, 9.442, 23.631], [5.014, 0.693, 21.813], [1.107, 9.449, 19.954], [3.97, 1.101, 14.639], [1.102, 2.532, 19.909], [10.263, 7.692, 21.817], [7.65, 7.81, 19.531], [5.015, 7.691, 21.818], [3.64, 9.426, 19.789], [10.265, 4.193, 21.815], [10.475, 2.622, 18.147], [2.249, 2.443, 23.573], [8.836, 9.461, 19.915], [8.795, 4.191, 23.208], [6.132, 2.442, 22.11], [7.599, 3.977, 19.454], [9.941, 5.942, 23.631], [7.564, 0.654, 19.496], [2.584, 1.043, 12.911], [5.014, 4.191, 21.817], [2.29, 0.69, 21.618], [1.356, 8.068, 17.74], [0.88, 5.943, 22.105], [2.249, 9.446, 23.578], [3.542, 4.19, 23.205], [7.5, 2.445, 23.587], [7.542, 4.188, 21.624], [10.143, 9.415, 16.251], [2.577, 4.212, 19.375], [10.276, 9.168, 18.44], [7.542, 0.697, 21.624], [6.096, 0.735, 18.075], [7.541, 7.692, 21.623], [4.69, 9.441, 23.629], [3.543, 0.69, 23.203], [9.427, 4.57, 18.711], [6.129, 5.941, 22.107], [6.384, 3.922, 17.857], [3.544, 7.69, 23.206], [7.499, 9.445, 23.578], [6.289, 9.426, 19.982], [2.292, 4.194, 21.619], [1.157, 0.837, 17.971], [8.794, 7.691, 23.207], [9.943, 2.441, 23.628], [10.263, 0.691, 21.813], [4.825, 9.855, 14.812], [3.643, 2.408, 19.321], [4.69, 2.439, 23.632], [4.378, 5.03, 15.281], [9.256, 3.221, 13.967], [2.528, 0.708, 19.506], [7.5, 5.943, 23.58], [9.434, 7.27, 18.7], [8.825, 2.225, 19.215], [2.292, 7.692, 21.623], [0.879, 9.442, 22.103], [8.795, 0.692, 23.208], [6.196, 4.533, 13.286], [0.219, 4.852, 13.59], [1.393, 6.023, 15.237], [0.498, 1.394, 13.982], [8.653, 10.497, 17.786], [6.524, 7.974, 17.879], [3.918, 7.783, 17.785], [6.643, 8.99, 14.324], [1.468, 8.466, 15.47], [3.787, 4.327, 17.653], [6.237, 6.867, 14.678], [7.374, 2.035, 13.837], [2.361, 0.863, 16.783], [3.18, 2.273, 16.244], [1.506, 3.342, 14.514], [10.198, 5.892, 19.0], [8.05, 0.152, 15.084], [1.33, 4.031, 17.647], [5.228, 5.978, 17.91]]}, "structure_after_r2SCAN": {"cell_angstrom": [10.5, 10.5, 29.0], "elements": "Si O O O O O O O O O Si O Si O O Si Si Si O O O O Si O O O O O Si O O Si O O O Si Si O O O O O O O O Si O Si O O Si Si Si O Si Si Si Si O O Si O O Si O O O Si O O Si O O O Hf Hf Hf O O Hf Hf O O O O Hf O O O Hf O O Hf O O O Hf O O Hf Hf Hf O Hf O O O O Hf O Hf O O O Hf Hf O O O O Hf O Hf O Hf O O O O Hf O O O O O O O Hf O O O O Hf Hf O Gd O Gd O O O Gd Gd O O Gd Be O O Be O O Gd", "tags": "1011111110001011000010010010010011111100010010001011111110001100110001112112111111112222111212121212212112212222211121222121221212221121112112221111111111111111111", "positions_angstrom": [[6.926, 4.438, 11.724], [1.604, 3.578, 8.778], [9.027, 1.694, 9.653], [0.114, 3.06, 11.065], [8.165, 5.486, 11.958], [8.083, 9.79, 10.098], [9.974, 1.475, 15.88], [5.872, 4.86, 10.563], [5.577, 9.156, 10.609], [5.848, 6.997, 9.141], [1.526, 3.075, 7.245], [8.261, 9.441, 5.514], [9.227, 0.026, 15.981], [1.726, 1.472, 7.18], [10.073, 7.151, 12.004], [0.673, 8.42, 12.065], [8.939, 3.014, 6.16], [4.393, 4.19, 7.187], [9.164, 0.213, 7.637], [5.529, 4.785, 6.129], [4.453, 1.009, 10.545], [5.599, 0.946, 6.343], [9.341, 0.075, 6.02], [0.38, 9.289, 13.361], [7.541, 5.536, 7.698], [2.897, 3.779, 6.582], [6.761, -0.123, 12.586], [0.413, 10.182, 5.758], [8.28, 0.438, 8.958], [2.135, 7.751, 12.391], [4.138, 5.215, 8.42], [7.196, 8.347, 6.146], [1.87, 5.196, 12.018], [7.544, 8.056, 11.983], [1.342, 1.023, 9.798], [9.165, 2.213, 11.182], [1.535, 9.896, 9.603], [4.805, 2.049, 12.906], [1.435, 9.415, 7.998], [3.192, 10.084, 6.11], [8.231, 4.339, 5.457], [9.283, 1.015, 12.218], [5.116, 2.912, 7.883], [6.744, 0.899, 8.672], [8.495, 6.855, 9.805], [7.1, 5.345, 6.139], [7.702, 2.66, 7.184], [7.386, 6.855, 8.642], [2.956, 9.412, 10.2], [7.171, 6.848, 5.459], [1.453, 2.646, 10.141], [4.853, 5.855, 9.712], [3.688, 1.728, 11.783], [7.687, 3.024, 11.419], [4.416, 10.03, 9.93], [8.59, 6.938, 11.404], [7.007, 9.49, 11.286], [1.708, 10.411, 6.741], [7.702, 8.119, 7.676], [9.097, 1.572, 5.368], [5.25, 5.529, 13.981], [4.222, 6.285, 12.982], [4.488, 10.1, 8.338], [6.295, 1.896, 7.481], [0.51, 9.112, 10.591], [5.637, 1.736, 15.364], [5.653, 8.899, 6.164], [4.717, 10.113, 6.729], [10.487, 3.394, 6.671], [2.782, 2.859, 11.032], [2.929, 6.352, 11.985], [3.674, 6.517, 10.548], [4.653, 5.68, 23.207], [1.008, 5.679, 19.436], [4.947, 2.166, 17.24], [6.092, 9.183, 21.68], [2.471, 4.134, 15.633], [3.625, 5.72, 19.201], [2.147, -0.055, 15.124], [4.992, 9.194, 17.864], [2.545, 7.407, 18.991], [3.632, 0.151, 17.337], [6.384, 2.148, 19.625], [6.704, 5.667, 19.348], [2.211, 5.682, 23.156], [0.841, 2.182, 21.675], [9.904, 9.181, 23.207], [4.977, 0.432, 21.389], [1.072, 9.215, 19.564], [3.992, 0.834, 14.454], [1.049, 2.288, 19.541], [10.226, 7.432, 21.392], [7.588, 7.546, 19.113], [4.978, 7.431, 21.394], [3.612, 9.158, 19.369], [10.227, 3.932, 21.391], [10.435, 2.391, 17.83], [2.211, 2.182, 23.148], [8.774, 9.163, 19.529], [8.758, 3.93, 22.784], [6.095, 2.181, 21.685], [7.57, 3.727, 19.045], [9.904, 5.681, 23.207], [7.548, 0.395, 19.108], [2.682, 0.819, 12.704], [4.977, 3.93, 21.393], [2.253, 0.429, 21.193], [1.313, 7.771, 17.416], [0.842, 5.682, 21.681], [2.211, 9.185, 23.154], [3.505, 3.929, 22.781], [7.462, 2.184, 23.163], [7.505, 3.927, 21.2], [10.189, 9.192, 15.964], [2.552, 3.979, 19.023], [10.234, 8.87, 18.11], [7.505, 0.437, 21.2], [6.121, 0.448, 17.695], [7.504, 7.431, 21.199], [4.652, 9.181, 23.204], [3.505, 0.43, 22.778], [9.401, 4.308, 18.291], [6.092, 5.68, 21.683], [6.407, 3.65, 17.434], [3.506, 7.43, 22.782], [7.462, 9.185, 23.154], [6.241, 9.15, 19.568], [2.255, 3.933, 21.194], [1.173, 0.646, 17.613], [8.756, 7.431, 22.783], [9.906, 2.18, 23.204], [10.226, 0.431, 21.389], [4.8, 9.558, 14.766], [3.592, 2.154, 19.021], [4.653, 2.179, 23.207], [4.365, 4.831, 15.129], [9.222, 3.103, 13.652], [2.512, 0.439, 19.135], [7.462, 5.682, 23.156], [9.382, 6.988, 18.324], [8.78, 2.002, 18.885], [2.254, 7.431, 21.198], [0.842, 9.182, 21.679], [8.758, 0.431, 22.783], [6.158, 4.392, 13.153], [0.204, 4.721, 13.34], [1.452, 5.789, 14.986], [0.53, 1.203, 13.709], [8.773, 10.349, 17.508], [6.553, 7.821, 17.406], [3.883, 7.566, 17.325], [6.661, 8.747, 14.332], [1.605, 8.228, 15.216], [3.788, 4.03, 17.369], [6.237, 6.586, 14.68], [7.321, 1.874, 13.726], [2.347, 0.684, 16.479], [3.176, 2.066, 15.94], [1.516, 3.17, 14.192], [10.174, 5.626, 18.579], [8.046, -0.041, 14.906], [1.31, 3.776, 17.313], [5.233, 5.736, 17.33]]}, "run_times": ["melt and quench of 2 cells with the learned potential PET-MAD, 64 runs (163 atoms): 2,070 to 7,181 s each on 4 vCPUs (AMD EPYC, Intel Xeon).", "r²SCAN relaxation in VASP, 127 runs (163 atoms): 736 to 7,932 s each on 16 vCPUs (AMD EPYC, Intel Xeon).", "HSE06 single point in VASP, 4 runs (163 atoms): 1,262 to 3,246 s each on 16 vCPUs (AMD EPYC)."]}